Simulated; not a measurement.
{"formula": "LaCu3Fe4O12", "space_group": "Im-3", "property": "Bader charges", "method": {"name": "r²SCAN+U (U = 2.5 eV on Fe), with Bader's analysis of the density", "program": "our DFT code", "known_error": "In our tests on over 100 crystals, our DFT code's and VASP's mean charges of an element differed by 0.01 e in the median, and by about 0.3 e at most, in perchlorates, where our DFT code's match a calculation with all the electrons."}, "notes": ["A Bader charge is not an oxidation state: in a salt it's usually smaller, and in an alloy it also counts how the atoms share the space.", "Our own script averages the atoms' charges, and gives any maximum of the density on a bond between two like atoms of a non-metal or metalloid to those atoms.", "The remaining notes are on the crystal's structure and ground state.", "The measured crystal that matches it was made under high pressure, and may be only metastable at normal pressure.", "In our tests on oxides, the gap in r²SCAN with a U missed measured ones by 0.5 eV on average, and was about as often too wide as too narrow.", "r²SCAN+U can choose the wrong magnetic order, or give one to a crystal that really has none."], "values": {"mean_charges_e": {"La": 2.14, "Cu": 1.32, "Fe": 1.92, "O": -1.15}, "mean_basin_volumes_Å3": {"La": 15.9, "Cu": 9.0, "Fe": 7.3, "O": 11.0}}, "structure": {"cell": {"a": 7.425}, "sites": [["La", "2a", 0, 0, 0], ["Cu", "6b", 0, 0.5, 0.5], ["Fe", "8c", 0.25, 0.25, 0.25], ["O", "24g", 0, 0.1673, 0.313]], "relaxed_in": "r²SCAN+U (U = 2.5 eV on Fe)", "starting_structure": "a measured one from the Crystallography Open Database"}, "ground_state": {"method": "r²SCAN+U", "program": "our DFT code", "energy_above_hull_meV_per_atom": 0, "magnetic_order": "antiferromagnetic"}, "run_times": {"this_property": ["Our DFT code, r²SCAN+U single point with Bader charges (40 atoms, 5×5×5 k-mesh, spin-polarised): 26 s on 16 vCPUs (AMD EPYC)."]}}